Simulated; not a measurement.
{"formula": "Ta", "space_group": "Im-3m", "property": "dilute substitutional solute", "of": {"solute": "Ga"}, "method": {"name": "r²SCAN supercell, relaxed in a fixed cell and corrected for its strain", "program": "dft", "known_error": "In pure non-magnetic metals, plain r²SCAN missed 22 measured heats of solution by 0.13 eV on average and up to 0.5, 32 changes of volume by 0.6 Å³ and up to 3.8, with transition metals' the worst, and 18 bindings with a vacancy by 0.07 eV and up to 0.2, and all three heats at saturation were 0.3 to 0.7 eV too high."}, "notes": ["One atom of Ga took the place of one of Ta in a supercell of 54 atoms that repeats every 9.9 Å, and the atoms were relaxed in the fixed cell.", "No site between the atoms was calculated. Each relaxation kept its starting symmetry, so a lower form with less would have been missed. Zero-point motion and the entropy of vibrations are left out.", "The values leave out spin–orbit coupling.", "The remaining notes are on the crystal's structure and ground state.", "A real form can lie above another if it is made at high pressure or temperature. DFT can also misrank two forms, as r²SCAN puts rutile above anatase, and hcp Co above bcc."], "caution": "The crystal's structure or ground state is in some doubt; see the notes after the results.", "values": {"replaces": "Ta", "heat_of_solution_from_its_element_eV": -0.33, "heat_of_solution_at_saturation_eV": 0.59, "change_of_volume_Å3_per_solute_atom": -2.9, "strongest_binding_with_a_neighbouring_vacancy_eV": 0.5}, "structure": {"cell": {"a": 3.305}, "sites": [["Ta", "2a", 0, 0, 0]], "relaxed_in": "r²SCAN", "starting_structure": "a measured one from the Crystallography Open Database"}, "ground_state": {"method": "r²SCAN", "program": "dft", "energy_above_hull_meV_per_atom": 9, "magnetic_order": "none"}, "notes_on_the_results": {"notes": ["Its heat of solution is −0.33 eV, counted from α-Ga (space group Cmce), so dissolving it gives off heat. At saturation the heat is 0.59 eV, with a chemical potential, counted from the element at 0 K, of −0.92 eV for Ga, in equilibrium with solid Ta₂Ga from OQMD. The higher that is, the less dissolves.", "Relaxing moves the nearest atoms: 14 Ta by 0.01 Å outwards on average. By the cell's stress and the host's bulk modulus, each atom of Ga would shrink the crystal by 2.9 Å³, or 16% of a mean atom's volume. No moment was put on the solute.", "Its binding energy with a vacancy of Ta at 3.30 Å is 0.50 eV, so they attract. There the Ga moves 0.13 Å away from the empty site. With other neighbours it is 0.25 eV for Ta at 2.86 Å. Each is counted from the solute and the vacancy in cells of their own, with every cell corrected for its strain.", "The remaining notes are on the crystal's structure and ground state.", "The crystal lies 9 meV per atom above another structure of this formula, a measured one (COD 2105715) in space group P-42_1m."]}, "run_times": {"this_property": ["Choice of a supercell: 4 s on 16 vCPUs (Intel Xeon).", "r²SCAN single point, 3 runs (1 atom, 6,912 k-points): 4 to 5 s each on 4 vCPUs (AMD EPYC), summing to 14 s.", "r²SCAN single point, 8 runs: from 24 s (53 atoms, 3×3×3 k-mesh, spin-polarised) to 87 s (53 atoms, 128 k-points) on 16 vCPUs (AMD EPYC), summing to 7.0 min.", "r²SCAN relaxation in a fixed cell, 8 runs (3×3×3 k-mesh): from 13 s (54 atoms, 3 steps) to 84 s (53 atoms, 8 steps) on 16 vCPUs (AMD EPYC), summing to 4.8 min.", "Together these used 3.2 vCPU-hours.", "Its runs, timed or not, include those on the perfect crystal, but not any shared ones behind its elements' energies and its competing phases."]}}